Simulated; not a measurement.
{"formula": "Ni6Zn2B", "space_group": "Fm-3m", "property": "orbital make-up of the electronic states", "method": {"name": "r²SCAN, with Löwdin's projections of the states", "program": "our DFT code", "known_error": "In our tests on 61 crystals, our DFT code and VASP agreed within 0.05 eV on a centre and 1 point on a share nine times in ten, but another choice of orbitals often changes a share by 10 to 60% of itself, and typically moves a centre by 0.1 eV, or by 0.3 for an early metal's d and 0.7 for a metal's p."}, "notes": ["Our DFT code projects the states on free atoms' orbitals, made orthogonal by Löwdin's method, and our own script averages over energy, so counts and shares are approximate.", "A shell's centre is the mean energy of the middle 80% of its filled states, over all its element's atoms, and its marks are the means around their 10% and 90% points. Its count includes its share of the bonds, so a formally empty shell has one too.", "In our tests against measurement (in arXiv:1505.05245 and arXiv:2007.11150), r²SCAN put the d states of Zn and Cd 1.6 to 3.2 eV too high.", "Energies are from the Fermi level, and states are counted down to −12 eV, or −17 for Zn 3d and B 2p. A shell may have gaps between its marks, so its centre is a mean and needn't be a level. Weight in a distant band can pull a mark far out, and the centre too.", "Densities of states are of both spins, and are converged to about 5%, except beside narrow peaks and in dips. Those at the Fermi level are averaged over about 0.1 eV, so beside a steep edge they take in its tail.", "The rest of the states lies in shells that aren't named, such as most elements' outer s, or in no orbital, as between the atoms. Most metals' empty p shells aren't projected on, so their neighbours' counts and shares take in part of that weight."], "caution": "The crystal's structure or ground state is in some doubt; see the notes after the results.", "structure": {"cell": {"a": 7.266}, "sites": [["Ni", "24e", 0.2611, 0, 0], ["Zn", "8c", 0.25, 0.25, 0.25], ["B", "4a", 0, 0, 0]], "relaxed_in": "r²SCAN", "starting_structure": "a calculated one from the Alexandria database"}, "values": {"filled_shells": {"Ni 3d": {"electrons_per_atom": 8.9, "centre_eV": -1.75, "lower_mark_eV": -3.7, "upper_mark_eV": -0.4}, "Zn 3d": {"electrons_per_atom": 10.0, "centre_eV": -6.94, "lower_mark_eV": -7.2, "upper_mark_eV": -6.3}, "B 2p": {"electrons_per_atom": 2.8, "centre_eV": -4.76, "lower_mark_eV": -7.2, "upper_mark_eV": -1.8}}, "states_at_the_fermi_level_per_eV_per_atom": 0.84, "mean_states_per_eV_per_atom_in_ranges_from_the_fermi_level": {"−1.5 to 0 eV": 1.93, "−0.3 to 0 eV": 1.45, "0 to 0.3 eV": 0.34, "0 to 1.5 eV": 0.32}, "shares_at_the_fermi_level_percent": {"Ni 3d": 89, "B 2p": 2, "the rest": 9}, "states_at_the_fermi_level_per_eV_per_atom_of_its_element": {"Ni 3d": 1.13, "Zn 3d": 0.017, "B 2p": 0.13}}, "ground_state": {"method": "r²SCAN", "program": "our DFT code", "energy_above_hull_meV_per_atom": 34, "magnetic_order": "ferromagnetic", "kind_of_order_is_decided_in_this_method": false}, "notes_on_the_results": {"notes": ["Within 1.5 eV of the Fermi level the density of states, per eV and atom and averaged over about 0.1 eV, is highest (3.15) at −0.80 eV. It stays above half of that from −1.43 to −0.53 eV. Within 1.5 eV of the Fermi level it is lowest (0.13) at +0.35 eV.", "The remaining notes are on the crystal's structure and ground state.", "The magnetic order is undecided, since the lowest states are too close to rank with confidence. DFT often gives a metal weak moments that the real one lacks, so this one's may not be real."]}, "run_times": {"this_property": ["Our DFT code, r²SCAN single point with density of states (9 atoms, 9×9×9 k-mesh, 16×16×16 k-mesh for the density of states, spin-polarised): 19 s on 16 vCPUs (AMD EPYC)."]}}